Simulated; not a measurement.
{"formula": "HgAsO3", "space_group": "P-31m", "property": "electric field gradients and quadrupole couplings", "method": {"name": "r²SCAN", "program": "dft", "known_error": "These runs use's own PAW data, which differ from the ground state's."}, "notes": ["The gradients are for atoms at rest. Vzz is the tensor's principal value of largest size. A coupling is the size of eQVzz/h, for the isotope's tabulated quadrupole moment Q (Stone, IAEA, INDC(NDS)-0833, 2021).", "Spin–orbit coupling is left out, which can move the gradients at and beside Hg. In our tests it moved some heavy elements' by next to nothing, and Bi's in Bi₂Se₃ by over half.", "We haven't compared a gradient at Hg with measurement, so the known error doesn't cover it.", "The remaining notes are on the crystal's structure and ground state.", "The gap in r²SCAN is typically 20 to 30% too narrow, by our tests."], "values": {"sites": {"Hg": {"Vzz_1e21_V_per_m2": -34.0, "asymmetry": 0.0, "Vzz_axis": "along c (towards a neighbouring Hg)", "isotope": "201Hg", "quadrupole_coupling_size_MHz": 318, "highest_NQR_line_MHz": 159}, "As": {"Vzz_1e21_V_per_m2": 1.79, "asymmetry": 0.0, "isotope": "75As", "quadrupole_coupling_size_MHz": 13.4, "highest_NQR_line_MHz": 6.72}, "O": {"Vzz_1e21_V_per_m2": -12.4, "asymmetry": 0.58, "isotope": "17O", "quadrupole_coupling_size_MHz": 7.69, "highest_NQR_line_MHz": 2.18}}}, "structure": {"cell": {"a": 4.861, "c": 7.677}, "sites": [["Hg", "2e", 0, 0, 0.3335], ["As", "2c", "1/3", "2/3", 0], ["O", "6k", 0.3783, 0, 0.1335]], "relaxed_in": "r²SCAN", "starting_structure": "a calculated one from the Materials Project"}, "ground_state": {"method": "r²SCAN", "program": "dft", "energy_above_hull_meV_per_atom": 0, "magnetic_order": "none"}, "run_times": {"this_property": ["r²SCAN single point with electric field gradients (10 atoms, 320 k-points): 11 s on 4 vCPUs (Intel Xeon)."]}}